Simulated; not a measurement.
{"material": "amorphous SiO₂/largely crystalline HfO₂ with an oxide layer of 75% Ga and 25% C", "family": "dipole layers between amorphous silica and largely crystalline hafnia", "design": {"dopant": "C", "codopant": "Ga", "share": 75}, "added_cations_1e14_per_cm2": {"C": 1.81, "Ga": 5.44}, "method": "Learned potentials made this structure. NEP89 quenched the two films, and PET-MAD relaxed them, and then, with every mass set to 25 u, melted the middle of the stack at 5000 K, held it at 3200 K for 4.5 ps, cooled it to 1400 K in 9 ps and then to 100 K, and relaxed it. r²SCAN at 500 eV (PAW, Γ point, dipole correction) then relaxed it for up to 12 steps, towards 0.12 eV/Å. Atoms tagged 0 stayed where the potentials put them, and those tagged 2 moved as one body. The undoped stacks' and crystalline oxides' values were calculated beforehand in the DFT code, with the same PAW files. A threshold shift is the vacuum step of a blank, which is the same stack with a layer of HfO₂, less this stack's. In trials with C alone, no chain of bonds joined the silica to the hafnia in 12 of 16 cells. The shift of such a cell is that of two separate faces with the oxide between them, and not of a bonded gate stack. About half of the carbon was free CO₂.", "check_against_measurements": "This method missed its check: for six elements, differences between mean shifts were 0.32 V off, where 0.25 was allowed and predicting no change gives 0.44. That supports a large change's direction, and not its size. The other quantities are unchecked. No measured shift was compared for C. No measured shift was compared for Ga.", "limits": "There is no silicon channel, gate metal or fixed charge, and the layer was put at the interface by hand. The potentials have no explicit long-range electrostatics. PET-MAD's energies favour large dipoles more than r²SCAN's do, so it probably exaggerates differences between layers. The slab's free faces can set its gap. The melt's height is fixed by an assumed volume for each oxide, which the added thickness mostly repeats.", "note": "This is one small glass. Its step scatters from glass to glass by 0.6 to 1.2 V, depending on the layer, so only the mean of many is a prediction. A state's shares are as the DFT code divides it among the atoms, and another division would give other shares.", "zero_of_the_shifts": "The blank only adds HfO₂ to HfO₂, which should shift nothing, yet its vacuum step lies 0.26 ± 0.05 V from that of the stack with no layer, for an unknown cause. So the zero of these shifts is unsure by about that much, and those from the blank were mostly more negative than the measured ones.", "threshold_shift_of_all_cells_V": {"mean": 0.051, "standard_error": 0.082, "cells": 126, "mean_from_the_stack_with_no_layer": 0.314}, "r2SCAN": {"vacuum_step_hafnia_less_silica_eV": -1.906, "slab_gap_eV": 4.02, "highest_filled_state_shares": {"O": 0.94, "Si": 0.0, "Hf": 0.01, "Ga": 0.02, "C": 0.03}, "lowest_empty_state_shares": {"O": 0.4, "Si": 0.0, "Hf": 0.6, "Ga": 0.01, "C": 0.0}, "threshold_shift_V": 0.052, "largest_force_left_eV_per_angstrom": 0.083, "dopants": {"C": {"effective_coordination_number": 2.86, "oxygen_bond_angstrom": 1.275, "share_of_its_oxygens_on_Si": 0.17, "share_of_its_oxygens_on_Hf": 0.33}, "Ga": {"effective_coordination_number": 4.13, "oxygen_bond_angstrom": 1.874, "share_of_its_oxygens_on_Si": 0.33, "share_of_its_oxygens_on_Hf": 0.5}}, "Si_O_Si_bridges": 44, "oxygens_on_one_Si": 8, "O_O_bonds": 0}, "structure_from_the_learned_potentials": {"cell_angstrom": [10.5, 10.5, 29.0], "elements": "O O O O O O O O O O Si O O Si O Si O Si Si Si O O Si O Si Si O O O O O O O O O Si Si Si Si O O O O Si Si Si Si O O O O O O Si O Si Si Si O Si Si O O O Si O O O O O O O Hf O O Hf O O O Hf Hf O Hf O Hf Hf Hf Hf O Hf O O Hf O O O Hf Hf Hf O O O O O O O O O O O O Hf Hf O Hf Hf O O O Hf O O Hf O O O O O Hf O O O O O O Hf O O Hf O O O O Hf O O O O Ga C Ga Ga Ga O O O Ga O O Ga O C O O O", "tags": "000000101001100110010111001110000001011111110011010100101011101010111111111211222211112211212122112222211112221211221211111121212122122122112222111111111111111111111", "positions_angstrom": [[5.554, 1.892, 6.247], [6.562, 4.452, 5.739], [10.26, 9.547, 7.685], [0.335, 1.472, 8.804], [4.855, 10.169, 7.612], [3.696, 0.195, 5.271], [8.046, 4.701, 12.068], [0.95, 10.071, 5.358], [10.283, 5.969, 14.023], [6.982, 8.707, 7.713], [5.445, 3.518, 6.542], [7.401, 8.578, 16.115], [4.702, 1.16, 11.328], [2.313, 3.588, 6.175], [0.058, 5.784, 7.95], [4.896, 6.648, 9.961], [3.236, 1.818, 18.114], [0.138, 5.9, 6.336], [1.889, 1.726, 8.407], [5.235, 8.548, 12.541], [4.656, 7.613, 8.517], [1.618, 6.94, 9.91], [6.04, 8.849, 15.351], [7.98, 3.79, 9.638], [2.177, 0.62, 5.731], [10.296, 10.442, 9.013], [5.304, 4.698, 12.485], [2.249, 0.707, 12.158], [7.227, 1.329, 10.994], [8.821, 9.131, 5.654], [3.919, 3.954, 6.084], [5.776, 3.847, 8.132], [0.394, 7.495, 5.986], [2.238, 0.575, 7.34], [6.264, 9.827, 5.471], [6.016, 0.293, 11.076], [7.304, 8.705, 6.099], [3.195, 1.704, 11.273], [0.161, 6.238, 9.517], [1.258, 8.648, 12.079], [9.233, 0.082, 10.242], [6.295, 5.847, 9.882], [3.862, 5.458, 10.355], [3.774, 4.76, 11.85], [7.601, 5.665, 6.182], [6.919, 4.729, 8.936], [8.79, 1.163, 11.419], [5.754, 7.994, 13.997], [7.612, 5.646, 7.804], [3.184, 3.244, 11.772], [9.173, 5.46, 5.735], [2.019, 4.442, 15.21], [2.057, 3.175, 7.723], [10.387, 9.056, 6.142], [1.063, 9.66, 9.743], [5.102, 0.3, 6.128], [6.777, 4.355, 13.064], [5.566, 8.991, 8.478], [10.206, 4.984, 10.433], [2.267, 9.716, 12.833], [8.97, 4.048, 10.895], [7.103, 7.134, 5.645], [5.148, 7.529, 11.305], [1.957, 2.213, 5.309], [0.864, 8.284, 10.542], [1.336, 4.87, 5.825], [5.864, 9.747, 9.85], [7.454, 1.199, 15.772], [9.548, 2.595, 11.257], [9.89, 7.594, 10.128], [2.789, 1.671, 9.718], [6.27, 9.763, 12.302], [4.881, 3.125, 17.694], [6.79, 4.162, 17.584], [8.308, 6.757, 19.843], [1.346, 7.097, 22.196], [2.452, 6.912, 15.338], [8.367, 4.138, 19.566], [8.345, 5.732, 23.672], [10.096, 4.432, 23.301], [4.848, 1.848, 22.199], [4.848, 5.729, 23.668], [10.097, 5.402, 19.503], [8.33, 1.111, 20.083], [1.332, 2.9, 18.206], [8.306, 7.783, 17.818], [6.594, 9.681, 23.298], [6.598, 4.436, 23.299], [5.328, 1.922, 15.95], [6.452, 0.402, 19.595], [6.594, 8.208, 21.906], [1.367, 4.325, 19.779], [1.345, 1.846, 22.201], [1.41, 6.849, 20.068], [1.344, 8.537, 23.722], [8.343, 0.479, 23.676], [4.955, 8.035, 18.39], [10.148, 0.343, 19.58], [10.093, 9.683, 23.299], [3.096, 2.958, 21.915], [10.096, 2.958, 21.913], [8.342, 8.538, 23.718], [4.849, 3.288, 23.726], [2.897, 4.291, 17.807], [9.752, 9.213, 18.44], [1.432, 9.676, 19.82], [4.855, 6.835, 20.065], [4.842, 0.479, 23.671], [10.096, 8.208, 21.909], [3.095, 8.21, 21.909], [10.049, 1.612, 18.041], [8.345, 7.096, 22.194], [3.095, 5.458, 19.601], [8.341, 6.109, 16.484], [4.844, 7.097, 22.195], [3.097, 4.432, 23.301], [1.3, 1.678, 19.981], [1.346, 5.728, 23.67], [6.4, 6.648, 17.941], [6.701, 5.321, 19.548], [4.541, 9.664, 19.397], [1.408, 2.526, 16.172], [1.162, 8.194, 18.507], [3.157, 6.858, 18.059], [8.346, 3.289, 23.726], [10.248, 6.808, 18.032], [10.093, 5.68, 21.714], [6.572, 1.835, 18.237], [8.346, 1.846, 22.201], [4.811, 1.548, 20.171], [1.345, 3.286, 23.729], [3.088, 0.43, 21.715], [4.895, 4.303, 19.43], [3.096, 5.681, 21.715], [10.091, 0.43, 21.716], [3.081, 0.494, 19.609], [4.845, 8.537, 23.722], [6.593, 0.431, 21.715], [8.495, 2.959, 17.685], [2.27, 9.289, 17.309], [1.342, 0.478, 23.673], [6.597, 5.681, 21.712], [6.598, 2.959, 21.912], [3.094, 9.684, 23.3], [8.957, 0.843, 13.011], [6.869, 9.096, 18.709], [7.166, 5.279, 14.4], [3.759, 9.125, 12.687], [6.569, 5.478, 16.229], [1.318, 3.261, 15.131], [3.122, 5.561, 16.416], [2.798, 8.716, 15.677], [1.55, 5.824, 13.969], [2.003, 9.716, 14.418], [4.721, 8.496, 16.311], [10.197, 4.133, 17.864], [9.06, 5.194, 15.03], [5.747, 10.469, 15.032], [0.68, 3.043, 14.118], [8.385, 2.059, 14.26], [4.815, 4.841, 16.256], [6.182, 1.071, 15.606], [2.81, 5.695, 12.719], [8.853, 3.362, 15.613], [6.912, 2.82, 13.496]]}, "structure_after_r2SCAN": {"cell_angstrom": [10.5, 10.5, 29.0], "elements": "O O O O O O O O O O Si O O Si O Si O Si Si Si O O Si O Si Si O O O O O O O O O Si Si Si Si O O O O Si Si Si Si O O O O O O Si O Si Si Si O Si Si O O O Si O O O O O O O Hf O O Hf O O O Hf Hf O Hf O Hf Hf Hf Hf O Hf O O Hf O O O Hf Hf Hf O O O O O O O O O O O O Hf Hf O Hf Hf O O O Hf O O Hf O O O O O Hf O O O O O O Hf O O Hf O O O O Hf O O O O Ga C Ga Ga Ga O O O Ga O O Ga O C O O O", "tags": "000000101001100110010111001110000001011111110011010100101011101010111111111211222211112211212122112222211112221211221211111121212122122122112222111111111111111111111", "positions_angstrom": [[5.554, 1.892, 6.247], [6.562, 4.452, 5.739], [10.26, 9.547, 7.685], [0.335, 1.472, 8.804], [4.855, 10.169, 7.612], [3.696, 0.195, 5.271], [7.953, 4.535, 12.013], [0.95, 10.071, 5.358], [10.079, 5.723, 13.931], [6.982, 8.707, 7.713], [5.445, 3.518, 6.542], [7.25, 8.089, 15.972], [4.616, 1.104, 11.408], [2.313, 3.588, 6.175], [0.058, 5.784, 7.95], [4.84, 6.594, 9.895], [2.954, 1.228, 17.812], [0.138, 5.9, 6.336], [1.889, 1.726, 8.407], [5.132, 8.456, 12.473], [4.656, 7.613, 8.517], [1.564, 6.914, 9.948], [5.89, 8.421, 15.251], [7.988, 3.75, 9.566], [2.177, 0.62, 5.731], [10.296, 10.442, 9.013], [5.181, 4.551, 12.34], [2.17, 0.632, 12.222], [7.13, 1.275, 10.925], [8.821, 9.131, 5.654], [3.919, 3.954, 6.084], [5.776, 3.847, 8.132], [0.394, 7.495, 5.986], [2.238, 0.575, 7.34], [6.264, 9.827, 5.471], [5.923, 0.245, 11.101], [7.304, 8.705, 6.099], [3.101, 1.619, 11.297], [0.119, 6.205, 9.523], [1.146, 8.589, 12.117], [9.125, 0.03, 10.115], [6.263, 5.815, 9.893], [3.793, 5.393, 10.252], [3.649, 4.682, 11.739], [7.601, 5.665, 6.182], [6.919, 4.729, 8.936], [8.696, 1.07, 11.3], [5.64, 7.712, 13.83], [7.612, 5.646, 7.804], [3.022, 3.179, 11.72], [9.173, 5.46, 5.735], [1.786, 4.098, 14.938], [2.057, 3.175, 7.723], [10.387, 9.056, 6.142], [1.006, 9.64, 9.805], [5.102, 0.3, 6.128], [6.629, 4.136, 12.911], [5.566, 8.991, 8.478], [10.168, 4.94, 10.444], [2.182, 9.627, 12.871], [8.942, 3.962, 10.85], [7.103, 7.134, 5.645], [5.012, 7.486, 11.223], [1.957, 2.213, 5.309], [0.782, 8.245, 10.566], [1.336, 4.87, 5.825], [5.793, 9.718, 9.87], [7.279, 0.875, 15.549], [9.483, 2.492, 11.202], [9.824, 7.548, 10.125], [2.762, 1.562, 9.727], [6.169, 9.69, 12.314], [4.575, 2.572, 17.409], [6.508, 3.584, 17.326], [8.035, 6.123, 19.62], [1.051, 6.4, 21.928], [2.164, 6.602, 15.277], [8.096, 3.514, 19.283], [8.051, 5.035, 23.404], [9.801, 3.735, 23.033], [4.553, 1.151, 21.931], [4.553, 5.032, 23.4], [9.835, 4.776, 19.242], [8.041, 0.501, 19.815], [1.065, 2.306, 17.908], [8.083, 7.222, 17.653], [6.299, 8.984, 23.03], [6.304, 3.739, 23.031], [5.153, 1.61, 15.605], [6.144, -0.186, 19.338], [6.3, 7.511, 21.638], [1.102, 3.675, 19.514], [1.05, 1.149, 21.932], [1.143, 6.199, 19.822], [1.05, 7.84, 23.453], [8.049, -0.218, 23.408], [4.699, 7.455, 18.226], [9.86, -0.243, 19.307], [9.799, 8.986, 23.031], [2.802, 2.261, 21.647], [9.801, 2.261, 21.645], [8.048, 7.841, 23.45], [4.554, 2.592, 23.457], [2.621, 3.732, 17.531], [9.545, 8.64, 18.159], [1.102, 9.021, 19.679], [4.566, 6.173, 19.822], [4.548, -0.218, 23.403], [9.801, 7.511, 21.641], [2.801, 7.512, 21.641], [9.766, 1.039, 17.756], [8.05, 6.399, 21.926], [2.825, 4.815, 19.349], [8.109, 5.572, 16.412], [4.55, 6.4, 21.926], [2.802, 3.735, 23.033], [1.032, 1.023, 19.675], [1.052, 5.031, 23.401], [6.122, 6.074, 17.738], [6.429, 4.686, 19.291], [4.313, 9.02, 19.314], [1.143, 2.144, 15.836], [0.952, 7.595, 18.332], [2.878, 6.294, 17.855], [8.052, 2.592, 23.458], [10.035, 6.235, 17.84], [9.798, 4.983, 21.445], [6.231, 1.236, 17.963], [8.051, 1.149, 21.933], [4.473, 0.912, 19.892], [1.05, 2.589, 23.46], [2.794, -0.266, 21.446], [4.618, 3.68, 19.17], [2.801, 4.984, 21.447], [9.797, -0.267, 21.448], [2.779, -0.195, 19.258], [4.551, 7.84, 23.454], [6.298, -0.266, 21.447], [8.229, 2.404, 17.387], [2.253, 8.86, 17.372], [1.048, -0.219, 23.405], [6.303, 4.984, 21.443], [6.304, 2.262, 21.644], [2.8, 8.987, 23.031], [8.861, 0.618, 12.85], [6.596, 8.493, 18.515], [6.968, 5.004, 14.285], [3.666, 9.039, 12.684], [6.31, 4.979, 16.059], [1.051, 2.936, 14.836], [2.861, 5.109, 16.208], [2.669, 8.379, 15.628], [1.345, 5.598, 13.807], [1.945, 9.539, 14.471], [4.552, 8.012, 16.161], [9.942, 3.559, 17.605], [8.867, 4.87, 14.888], [5.561, 10.044, 15.05], [0.384, 2.784, 13.829], [8.21, 1.802, 14.051], [4.542, 4.383, 16.047], [6.006, 0.71, 15.417], [2.69, 5.618, 12.628], [8.662, 3.023, 15.403], [6.742, 2.589, 13.307]]}, "run_times": ["melt and quench of 2 cells with the learned potential PET-MAD, 64 runs (165 atoms): 2,053 to 5,381 s each on 4 vCPUs (AMD EPYC, Intel Xeon).", "r²SCAN relaxation, 126 runs (165 atoms): 139 to 1,157 s each on 16 vCPUs (AMD EPYC, Intel Xeon).", "HSE06 single point, 4 runs (165 atoms): 400 to 751 s each on 16 vCPUs (AMD EPYC, Intel Xeon)."]}